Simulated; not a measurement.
{"formula": "CoGa2S4", "space_group": "I-4", "property": "orbital make-up of the electronic states", "method": {"name": "r²SCAN, with Löwdin's projections of the states", "program": "our DFT code", "known_error": "In our tests on 61 crystals, our DFT code and VASP agreed within 0.05 eV on a centre and 1 point on a share nine times in ten, but another choice of orbitals often changes a share by 10 to 60% of itself, and typically moves a centre by 0.1 eV, or by 0.3 for an early metal's d and 0.7 for a metal's p."}, "notes": ["Our DFT code projects the states on free atoms' orbitals, made orthogonal by Löwdin's method, and our own script averages over energy, so counts and shares are approximate.", "A shell's centre is the mean energy of the middle 80% of its filled states, over all its element's atoms, and its marks are the means around their 10% and 90% points. Its count includes its share of the bonds, so a formally empty shell has one too.", "Energies are from the valence-band top, and states are counted down to −12 eV, or −17 for Ga 4s, Ga 4p and S 3p. A shell may have gaps between its marks, so its centre is a mean and needn't be a level. Weight in a distant band can pull a mark far out, and the centre too.", "The shares of the highest filled and the lowest empty state are means over any states that are degenerate with them. Those within 0.3 eV can differ, since a flatter band nearby can outweigh that state.", "The rest of the states lies in shells that aren't named, such as most elements' outer s, or in no orbital, as between the atoms. Most metals' empty p shells aren't projected on, so their neighbours' counts and shares take in part of that weight.", "The remaining notes are on the crystal's structure and ground state.", "r²SCAN can choose the wrong magnetic order, or give one to a crystal that really has none."], "caution": "The crystal's structure or ground state is in some doubt; see the notes after the results.", "structure": {"cell": {"a": 5.275, "c": 10.403}, "sites": [["Co", "2a", 0, 0, 0], ["Ga", "2b", 0, 0, 0.5], ["Ga", "2c", 0, 0.5, 0.25], ["S", "8g", 0.2452, 0.2546, 0.872]], "relaxed_in": "r²SCAN", "starting_structure": "a calculated one from the Materials Project"}, "values": {"filled_shells": {"Co 3d": {"electrons_per_atom": 7.4, "centre_eV": -2.2, "lower_mark_eV": -4.2, "upper_mark_eV": -0.3}, "Ga 4s": {"electrons_per_atom": 1.0, "centre_eV": -7.73, "lower_mark_eV": -13.6, "upper_mark_eV": -4.2}, "Ga 4p": {"electrons_per_atom": 1.7, "centre_eV": null, "lower_mark_eV": null, "upper_mark_eV": -1.8}, "S 3p": {"electrons_per_atom": 4.7, "centre_eV": -2.77, "lower_mark_eV": -5.6, "upper_mark_eV": -0.7}}, "shares_within_0.3_eV_of_the_valence_band_top_percent": {"Co 3d": 51, "S 3p": 43, "Ga 4p": 2, "Ga 4s": 1, "the rest": 3}, "shares_within_0.3_eV_of_the_conduction_band_bottom_percent": {"Co 3d": 71, "S 3p": 15, "Ga 4p": 5, "Ga 4s": 2, "the rest": 7}, "shares_of_the_highest_filled_state_percent": {"Co 3d": 51, "S 3p": 44, "Ga 4p": 2, "the rest": 3}, "shares_of_the_lowest_empty_state_percent": {"Co 3d": 71, "S 3p": 11, "Ga 4p": 9, "Ga 4s": 1, "the rest": 7}}, "ground_state": {"method": "r²SCAN", "program": "our DFT code", "energy_above_hull_meV_per_atom": 0, "magnetic_order": "antiferromagnetic"}, "notes_on_the_results": {"notes": ["Part of Ga 4p lies far down, among the s bands, which pull its lower mark down to −13.0 eV, and can pull its centre too, which comes out at −6.27 eV, so neither is given as a value.", "The remaining notes are on the crystal's structure and ground state.", "Without a U, the gap in r²SCAN of a compound with moments on an open d shell can be several times too narrow."]}, "run_times": {"this_property": ["Our DFT code, r²SCAN single point with density of states (14 atoms, 90 k-points, 720-point k-mesh for the density of states, spin-polarised): 2.0 min on 16 vCPUs (AMD EPYC)."]}}